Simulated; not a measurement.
{"formula": "Hf2ON2", "space_group": "P1", "property": "refractive index and optical absorption", "method": {"name": "r²SCAN by independent particles, moved to HSE06's gap, without excitons, local fields, phonons or spin–orbit coupling", "program": "dft", "known_error": "In our tests on 54 crystals with direct gaps over 1.2 eV, it missed the refractive index measured below the gap by 3% on average, while Abbe numbers were about a quarter too high, and absorption near the edge was often only half the measured."}, "notes": ["The onsets share the error of HSE06's gap. In our tests on 150 semiconductors to which it gave 1 to 4 eV, HSE06 missed the measured gap by 0.3 eV on average, and was up to about 1 eV too narrow in ionic ones.", "The remaining notes are on the crystal's structure and ground state.", "The gap in r²SCAN is typically 20 to 30% too narrow, by our tests."], "structure": {"cell": {"a": 8.693, "b": 8.703, "c": 8.711, "alpha": 109.41, "beta": 109.48, "gamma": 109.4}, "sites": [["Hf", "1a", 0, 0, 0], ["Hf", "1a", 0.0041, 0.4779, 0.4836], ["Hf", "1a", 0.0356, 0.2459, 0.776], ["Hf", "1a", 0.2165, 0.453, 0.2399], ["Hf", "1a", 0.2462, 0.6942, 0.9542], ["Hf", "1a", 0.2524, 0.2067, 0.4536], ["Hf", "1a", 0.2951, 0.0305, 0.7478], ["Hf", "1a", 0.4741, 0.7377, 0.6999], ["Hf", "1a", 0.4897, 0.4702, 0.9807], ["Hf", "1a", 0.5128, 0.9926, 0.5034], ["Hf", "1a", 0.534, 0.238, 0.2771], ["Hf", "1a", 0.7265, 0.9631, 0.2468], ["Hf", "1a", 0.7457, 0.7738, 0.5276], ["Hf", "1a", 0.7542, 0.2757, 0.0286], ["Hf", "1a", 0.7777, 0.5151, 0.7393], ["Hf", "1a", 0.9594, 0.7292, 0.2002], ["O", "1a", 0.0379, 0.9679, 0.7528], ["O", "1a", 0.059, 0.7664, 0.0136], ["O", "1a", 0.2295, 0.7636, 0.7345], ["O", "1a", 0.2308, 0.9407, 0.4548], ["O", "1a", 0.4503, 0.9522, 0.2138], ["O", "1a", 0.5137, 0.7352, 0.9625], ["O", "1a", 0.739, 0.7102, 0.2642], ["O", "1a", 0.7595, 0.5234, 0.4709], ["N", "1a", 0.0152, 0.5399, 0.2708], ["N", "1a", 0.2422, 0.4559, 0.5083], ["N", "1a", 0.2614, 0.2543, 0.7178], ["N", "1a", 0.2722, 0.2238, 0.2147], ["N", "1a", 0.2792, 0.5072, 0.0386], ["N", "1a", 0.4709, 0.7168, 0.4452], ["N", "1a", 0.4878, 0.2491, 0.0245], ["N", "1a", 0.5374, 0.2593, 0.5338], ["N", "1a", 0.5427, 0.0201, 0.7604], ["N", "1a", 0.7314, 0.4842, 0.9493], ["N", "1a", 0.7317, 0.7476, 0.7637], ["N", "1a", 0.7742, 0.2159, 0.2572], ["N", "1a", 0.7764, 0.0304, 0.5217], ["N", "1a", 0.954, 0.2124, 0.9752], ["N", "1a", 0.9657, 0.9928, 0.2287], ["N", "1a", 0.9894, 0.4497, 0.721]], "relaxed_in": "r²SCAN", "starting_structure": "a calculated one from the Materials Project"}, "values": {"refractive_index_at_long_wavelengths": 2.47, "electronic_permittivity": 6.12, "refractive_index_at_589_nm": 2.57, "refractive_index_at_589_nm_by_polarisation": {"at 50° from c": 2.55, "at 42° from a": 2.57, "at 36° from b": 2.59}, "birefringence_at_long_wavelengths": 0.037, "birefringence_at_589_nm": 0.043, "abbe_number": 20, "onset_of_direct_absorption_at_1_per_μm_eV": 3.6, "onset_above_band_gap_eV": 0.5, "onset_of_direct_absorption_at_10_per_μm_eV": 4.2, "direct_absorption_at_589_nm_per_μm": 0, "efficiency_of_an_ideal_solar_cell_0.5_μm_thick_by_direct_absorption_percent": 1.3}, "ground_state": {"method": "r²SCAN", "program": "dft", "energy_above_hull_meV_per_atom": 2, "magnetic_order": "none"}, "notes_on_the_results": {"notes": ["Every transition is moved up by 0.73 eV, which makes the least direct gap 3.15 eV, as in HSE06. The band gap in HSE06 is 3.10 eV, and without phonons nothing is absorbed between the two.", "The transition across r²SCAN's least direct gap, at Γ, is weak: its Kane energy 2|p|²/m is 0.12 eV, as a mean over polarisations. The first transition at that point whose mean Kane energy is 1 eV or more lies 1.50 eV higher.", "Direct absorption that is under 1 per μm, but can still matter in a thick piece, begins at the least direct gap of 3.15 eV.", "Some polarisation reaches 1 per μm at 3.40 eV, and at 3.83 eV all of them do, a spread of 0.44 eV. The first polarisation lies at 49° from a and the last nearly perpendicular to the ac plane, 89° apart.", "Up to 10 eV, the mean ε₂, smoothed, has a peak of 7.3 at 5.4 eV.", "Sunlight (AM1.5G) offers 1.4 mA/cm² above the band gap of 3.10 eV, of which a film 500 nm thick on a mirror, with no reflection at its front, absorbs 0.5. With only the radiative loss of a perfect absorber with that gap, a film's efficiency would be 1.3%."]}, "run_times": {"this_property": ["HSE06 single point with band energies (40 atoms, 3×3×3 k-mesh, bands at 8 k-points): 3.1 min on 32 vCPUs (AMD EPYC).", "r²SCAN single point with independent-particle optics, 2 runs (40 atoms, 48 k-points): 91 s (1 k-point for the optics, 135 empty bands) and 59 min (192 empty bands) on 16 vCPUs (AMD EPYC).", "Together these used 18 vCPU-hours."]}}